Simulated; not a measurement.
{"material": "amorphous SiO₂/largely crystalline HfO₂ with an oxide layer of 50% Mg and 50% W, at 3.6×10¹⁴ cations/cm²", "family": "thinner and thicker dipole layers between amorphous silica and largely crystalline hafnia", "design": {"dopant": "Mg", "codopant": "W", "share": 50, "cations": 4}, "added_cations_1e14_per_cm2": {"Mg": 1.81, "W": 1.81}, "method": "Learned potentials made this structure. NEP89 quenched the two films, and PET-MAD relaxed them, and then, with every mass set to 25 u, melted the middle of the stack at 5000 K, held it at 3200 K for 4.5 ps, cooled it to 1400 K in 9 ps and then to 100 K, and relaxed it. r²SCAN at 500 eV (PAW, Γ point, dipole correction) then relaxed it for up to 12 steps, towards 0.12 eV/Å. Atoms tagged 0 stayed where the potentials put them, and those tagged 2 moved as one body. The undoped stacks' and crystalline oxides' values were calculated beforehand in the DFT code, with the same PAW files. A threshold shift is the vacuum step of a blank, which is the same stack with a layer of HfO₂, less this stack's. The blank's layer has as many cations as this one. What HSE06 adds to the blank is taken from a blank with eight. No cell was tested for whether bonds still join the silica to the hafnia.", "check_against_measurements": "At this dose the method failed its check. With La, Al and Y, mean shifts from the blank were 0.165 V off, where predicting no shift gives 0.166, though the three came out in the measured order. From the stack with no layer, which wasn't the check's zero, they were 0.05 V off. The measured values were interpolated or scaled from other doses, and the other elements and quantities are unchecked at this one. Measured with Mg alone, in other stacks: −0.2 V (Ritzenthaler et al., ICICDT 2015) and −0.5 V (Sato et al., VLSI Symposium 2008), both at unknown doses. No measured shift was compared for W.", "limits": "There is no silicon channel, gate metal or fixed charge, and the layer was put at the interface by hand. The potentials have no explicit long-range electrostatics. PET-MAD's energies favour large dipoles more than r²SCAN's do, so it probably exaggerates differences between layers. The slab's free faces can set its gap. The melt's height is fixed by an assumed volume for each oxide, which the added thickness mostly repeats.", "note": "This is one small glass. Its step scatters from glass to glass by 0.6 to 1.2 V, depending on the layer, so only the mean of many is a prediction. A state's shares are as the DFT code divides it among the atoms, and another division would give other shares.", "zero_of_the_shifts": "The blank only adds HfO₂ to HfO₂, which should shift nothing, yet its vacuum step lies 0.21 ± 0.05 V from that of the stack with no layer, for an unknown cause. So the zero of these shifts is unsure by about that much, and those from the blank were mostly more negative than the measured ones.", "threshold_shift_of_all_cells_V": {"mean": -0.209, "standard_error": 0.069, "cells": 128, "mean_from_the_stack_with_no_layer": 0.004}, "r2SCAN": {"vacuum_step_hafnia_less_silica_eV": -1.77, "slab_gap_eV": 2.804, "highest_filled_state_shares": {"O": 0.94, "Si": 0.04, "Hf": 0.0, "Mg": 0.01, "W": 0.0}, "lowest_empty_state_shares": {"O": 0.37, "Si": 0.02, "Hf": 0.03, "Mg": 0.0, "W": 0.57}, "threshold_shift_V": 0.155, "largest_force_left_eV_per_angstrom": 0.098, "dopants": {"Mg": {"effective_coordination_number": 4.14, "oxygen_bond_angstrom": 2.056, "share_of_its_oxygens_on_Si": 0.7, "share_of_its_oxygens_on_Hf": 0.5}, "W": {"effective_coordination_number": 4.68, "oxygen_bond_angstrom": 1.833, "share_of_its_oxygens_on_Si": 0.4, "share_of_its_oxygens_on_Hf": 0.5}}, "Si_O_Si_bridges": 42, "oxygens_on_one_Si": 12, "O_O_bonds": 0}, "structure_from_the_learned_potentials": {"cell_angstrom": [10.5, 10.5, 28.0], "elements": "O O Si O O O O Si O O O Si O O O Si O Si Si O O O O O O O Si O Si Si O O O Si O O Si O Si O Si O O O O Si O O Si O Si O O O O Si O O Si O O Si Si O O Si Si O Si Si O O O O Hf O O O O O O O O O Hf Hf O Hf Hf O O Hf O Hf O O O Hf O Hf Hf O O O O O O Hf Hf O O O Hf Hf O O Hf O Hf O O Hf O O O Hf O O O O Hf Hf O Hf O O O Hf O O O O Hf Hf O O O O O Mg O O W W O Mg", "tags": "100010011000011001001011001001101010111110011001111100111000010011110011221211122212221211122112112121212221221112121211222212211112221121112121111111111111", "positions_angstrom": [[6.594, 8.926, 9.97], [10.329, 9.98, 5.534], [3.38, 1.358, 6.238], [6.757, 5.049, 8.431], [2.087, 0.189, 9.681], [6.169, 8.656, 5.734], [4.841, 9.188, 7.917], [3.984, 9.164, 11.971], [0.76, 10.176, 14.529], [3.032, 5.545, 5.309], [8.821, 7.913, 5.61], [7.364, 7.682, 6.278], [7.902, 3.769, 6.462], [8.836, 7.328, 10.064], [6.161, 2.369, 11.144], [0.332, 0.782, 6.353], [10.494, 8.426, 7.643], [5.156, 2.199, 9.892], [10.331, 9.633, 8.732], [9.469, 2.91, 8.459], [5.54, 3.757, 13.344], [4.723, 3.605, 9.059], [4.397, 6.081, 9.847], [5.755, 0.895, 9.108], [10.488, 4.592, 6.754], [1.016, 7.548, 5.344], [0.05, 3.382, 9.605], [3.54, 8.05, 5.972], [9.413, 3.357, 6.898], [3.485, 6.374, 11.23], [1.259, 9.771, 17.091], [0.295, 0.471, 7.956], [10.172, 3.331, 11.17], [10.304, 8.426, 6.012], [1.998, 6.736, 10.894], [1.853, 0.997, 5.917], [1.423, 9.972, 10.929], [9.67, 5.77, 12.055], [2.666, 1.62, 9.237], [8.023, 3.583, 12.544], [7.959, 0.505, 15.568], [9.912, 2.078, 6.03], [6.963, 6.157, 5.974], [6.326, 4.884, 10.985], [0.589, 4.902, 9.209], [3.625, 4.202, 6.076], [1.872, 6.428, 7.475], [2.366, 9.434, 12.089], [7.972, 8.378, 9.313], [3.671, 1.9, 10.463], [5.547, 4.97, 9.553], [1.398, 2.575, 9.295], [3.558, 1.579, 7.844], [3.666, 2.724, 5.386], [0.257, 0.302, 11.805], [5.414, 9.802, 9.319], [4.266, 7.594, 12.058], [4.324, 0.111, 5.77], [2.386, 6.914, 5.991], [5.187, 4.408, 6.443], [7.48, 7.823, 7.877], [9.519, 4.195, 12.422], [4.714, 9.126, 6.315], [2.556, 3.998, 7.299], [0.523, 8.94, 10.069], [4.202, 4.663, 13.703], [6.504, 3.674, 12.044], [4.335, 9.728, 10.515], [6.7, 4.818, 6.82], [1.29, 4.928, 7.711], [6.38, 0.852, 15.408], [8.783, 9.817, 9.093], [6.438, 5.656, 22.626], [1.188, 8.41, 20.866], [9.992, 3.099, 17.12], [1.18, 5.682, 20.674], [3.302, 9.051, 15.264], [9.854, 9.653, 19.003], [8.467, 9.904, 16.706], [4.692, 8.412, 20.854], [4.691, 0.437, 20.669], [6.438, 0.406, 22.622], [10.192, 7.454, 15.574], [2.936, 5.657, 22.62], [9.941, 9.53, 21.163], [8.186, 1.693, 22.259], [2.91, 4.792, 18.994], [8.187, 6.942, 22.256], [1.324, 0.731, 18.422], [1.174, 4.386, 16.925], [4.735, 3.853, 16.998], [4.688, 1.694, 22.253], [4.687, 3.16, 20.864], [2.898, 2.979, 16.37], [6.436, 4.464, 19.108], [9.938, 8.094, 22.691], [9.625, 6.835, 18.336], [8.167, 0.402, 18.597], [6.436, 8.097, 22.678], [6.037, 6.933, 15.581], [4.688, 6.947, 22.248], [5.991, 8.833, 15.15], [6.436, 2.847, 22.687], [4.635, 10.072, 13.174], [1.184, 3.158, 20.863], [9.935, 5.653, 22.626], [8.194, 8.407, 20.866], [9.498, 6.379, 14.085], [9.933, 4.276, 21.156], [9.935, 2.845, 22.684], [9.891, 1.693, 18.552], [9.949, 4.35, 18.962], [8.109, 5.505, 18.474], [2.934, 4.278, 21.156], [8.58, 1.904, 16.085], [2.941, 8.096, 22.677], [3.062, 8.632, 17.271], [9.941, 0.404, 22.635], [10.216, 8.434, 17.278], [1.515, 7.398, 17.813], [2.935, 2.846, 22.683], [2.941, 9.529, 21.152], [8.194, 0.431, 20.678], [4.689, 5.682, 20.67], [7.646, 6.417, 14.566], [1.186, 1.693, 22.255], [2.942, 0.405, 22.62], [8.257, 4.223, 16.962], [1.137, 1.906, 16.679], [6.502, 9.813, 19.1], [4.768, 5.354, 18.345], [6.438, 4.278, 21.158], [8.184, 3.153, 20.863], [1.185, 6.944, 22.255], [6.568, 1.681, 18.168], [3.592, 5.103, 12.265], [8.185, 5.681, 20.674], [1.075, 5.606, 18.519], [9.9, 8.244, 12.996], [2.986, 9.762, 19.026], [1.183, 0.435, 20.674], [3.152, 1.767, 18.237], [6.444, 9.529, 21.152], [4.873, 0.66, 18.62], [3.147, 3.829, 14.604], [9.998, 4.361, 13.99], [3.818, 1.302, 15.422], [6.634, 6.426, 17.46], [4.68, 9.961, 17.073], [6.673, 2.965, 16.683], [4.192, 6.974, 17.273], [8.533, 0.092, 14.065], [10.096, 9.965, 13.332], [4.677, 10.229, 15.05], [4.728, 5.922, 14.575], [0.1, 6.771, 10.555]]}, "structure_after_r2SCAN": {"cell_angstrom": [10.5, 10.5, 28.0], "elements": "O O Si O O O O Si O O O Si O O O Si O Si Si O O O O O O O Si O Si Si O O O Si O O Si O Si O Si O O O O Si O O Si O Si O O O O Si O O Si O O Si Si O O Si Si O Si Si O O O O Hf O O O O O O O O O Hf Hf O Hf Hf O O Hf O Hf O O O Hf O Hf Hf O O O O O O Hf Hf O O O Hf Hf O O Hf O Hf O O Hf O O O Hf O O O O Hf Hf O Hf O O O Hf O O O O Hf Hf O O O O O Mg O O W W O Mg", "tags": "100010011000011001001011001001101010111110011001111100111000010011110011221211122212221211122112112121212221221112121211222212211112221121112121111111111111", "positions_angstrom": [[6.608, 8.925, 9.971], [10.329, 9.98, 5.534], [3.38, 1.358, 6.238], [6.757, 5.049, 8.431], [2.123, 0.175, 9.657], [6.169, 8.656, 5.734], [4.841, 9.188, 7.917], [4.046, 9.115, 11.914], [0.857, 10.023, 14.517], [3.032, 5.545, 5.309], [8.821, 7.913, 5.61], [7.364, 7.682, 6.278], [7.902, 3.769, 6.462], [8.856, 7.326, 10.073], [6.221, 2.323, 11.072], [0.332, 0.782, 6.353], [10.494, 8.426, 7.643], [5.18, 2.184, 9.852], [10.331, 9.633, 8.732], [9.469, 2.91, 8.459], [5.634, 3.661, 13.294], [4.723, 3.605, 9.059], [4.427, 6.071, 9.835], [5.769, 0.883, 9.058], [10.488, 4.592, 6.754], [1.016, 7.548, 5.344], [0.086, 3.344, 9.574], [3.54, 8.05, 5.972], [9.413, 3.357, 6.898], [3.519, 6.332, 11.219], [1.568, 9.544, 16.974], [0.295, 0.471, 7.956], [10.242, 3.176, 11.129], [10.304, 8.426, 6.012], [2.024, 6.688, 10.912], [1.853, 0.997, 5.917], [1.489, 9.931, 10.896], [9.72, 5.615, 11.95], [2.695, 1.608, 9.234], [8.094, 3.471, 12.495], [8.179, 0.275, 15.44], [9.912, 2.078, 6.03], [6.963, 6.157, 5.974], [6.368, 4.845, 10.975], [0.601, 4.881, 9.213], [3.625, 4.202, 6.076], [1.872, 6.428, 7.475], [2.431, 9.395, 12.066], [7.982, 8.365, 9.316], [3.706, 1.885, 10.455], [5.566, 4.955, 9.557], [1.432, 2.56, 9.234], [3.558, 1.579, 7.844], [3.666, 2.724, 5.386], [0.347, 0.255, 11.8], [5.441, 9.796, 9.296], [4.316, 7.551, 12.027], [4.324, 0.111, 5.77], [2.386, 6.914, 5.991], [5.187, 4.408, 6.443], [7.48, 7.823, 7.877], [9.596, 4.05, 12.356], [4.714, 9.126, 6.315], [2.556, 3.998, 7.299], [0.564, 8.921, 10.038], [4.332, 4.602, 13.644], [6.582, 3.604, 11.989], [4.338, 9.697, 10.461], [6.7, 4.818, 6.82], [1.29, 4.928, 7.711], [6.62, 0.737, 15.318], [8.789, 9.808, 9.104], [6.762, 5.376, 22.461], [1.512, 8.13, 20.701], [10.293, 2.844, 16.978], [1.504, 5.403, 20.509], [3.576, 8.884, 15.125], [10.137, 9.378, 18.849], [8.685, 9.658, 16.556], [5.016, 8.132, 20.689], [5.015, 0.157, 20.504], [6.763, 0.126, 22.457], [10.439, 7.249, 15.448], [3.26, 5.378, 22.455], [10.265, 9.25, 20.998], [8.51, 1.413, 22.094], [3.236, 4.542, 18.806], [8.511, 6.662, 22.091], [1.652, 0.505, 18.29], [1.438, 4.167, 16.769], [5.069, 3.653, 16.849], [5.012, 1.415, 22.088], [5.011, 2.881, 20.698], [3.189, 2.818, 16.286], [6.763, 4.216, 18.948], [10.262, 7.815, 22.526], [9.977, 6.564, 18.21], [8.478, 0.153, 18.436], [6.76, 7.818, 22.513], [6.234, 6.833, 15.496], [5.012, 6.667, 22.082], [6.274, 8.726, 14.969], [6.76, 2.567, 22.522], [4.797, 10.014, 13.062], [1.508, 2.878, 20.698], [10.259, 5.373, 22.461], [8.518, 8.127, 20.7], [9.67, 6.22, 13.977], [10.257, 3.997, 20.991], [10.259, 2.565, 22.518], [10.197, 1.428, 18.41], [10.264, 4.079, 18.808], [8.421, 5.262, 18.304], [3.259, 3.998, 20.991], [8.902, 1.632, 15.942], [3.265, 7.817, 22.512], [3.362, 8.418, 17.117], [10.265, 0.125, 22.47], [10.551, 8.18, 17.158], [1.841, 7.138, 17.614], [3.26, 2.566, 22.518], [3.265, 9.25, 20.987], [8.518, 0.151, 20.513], [5.013, 5.402, 20.505], [7.837, 6.271, 14.516], [1.51, 1.414, 22.09], [3.266, 0.126, 22.455], [8.565, 3.979, 16.805], [1.467, 1.684, 16.587], [6.812, 9.564, 18.937], [5.11, 5.136, 18.202], [6.762, 3.999, 20.992], [8.508, 2.874, 20.698], [1.509, 6.664, 22.09], [6.895, 1.457, 18.036], [3.67, 5.052, 12.235], [8.509, 5.402, 20.509], [1.378, 5.361, 18.36], [10.146, 8.055, 12.888], [3.313, 9.504, 18.879], [1.508, 0.155, 20.509], [3.476, 1.546, 18.15], [6.769, 9.25, 20.987], [5.204, 0.441, 18.477], [3.312, 3.754, 14.569], [10.146, 4.203, 13.893], [4.07, 1.161, 15.32], [6.953, 6.212, 17.331], [4.969, 9.769, 16.924], [6.967, 2.731, 16.507], [4.545, 6.796, 17.143], [8.648, -0.142, 13.91], [10.258, 9.781, 13.263], [4.934, 10.095, 14.923], [4.902, 5.864, 14.481], [0.125, 6.724, 10.524]]}, "run_times": ["melt and quench of 2 cells with the learned potential PET-MAD, 64 runs (156 atoms): 2,168 to 6,032 s each on 4 vCPUs (AMD EPYC, Intel Xeon).", "r²SCAN relaxation, 128 runs (156 atoms): 76 to 901 s each on 16 vCPUs (AMD EPYC, Intel Xeon).", "HSE06 single point, 4 runs (156 atoms): 387 to 695 s each on 16 vCPUs (AMD EPYC)."]}